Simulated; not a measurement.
{"formula": "Mg2FeTeO6", "space_group": "P1", "property": "electronic permittivity and Born charges", "method": {"name": "HSE06 perturbation theory, with the ions held, on the structure from r²SCAN+U (U = 2.5 eV on Fe), in its magnetic order", "program": "dft", "known_error": "In our tests of HSE06 on 15 magnetic insulators, beside four in which it gave no value or didn't finish, the electronic permittivity was typically 6% from the measured one, and no crystal's mean error was much over 10%, except in two compounds of Eu, whose values were 20 and 51% too high."}, "notes": ["The indices and the reflectance, at normal incidence, hold well below the gap and above the vibrations, and the polarisability is by Clausius and Mossotti's relation. A single permittivity is a mean over directions, and the single index and the reflectance follow from the mean electronic permittivity. The principal indices are listed lowest first, and the birefringence is their spread.", "Tensors have x along a and y in the plane of a and b, and a Born tensor is that of the atom at its site's listed position, with a row for each direction of the field. An element's sites are numbered in the structure's order.", "The structure's stability wasn't tested in HSE06.", "The values leave out spin–orbit coupling.", "The remaining notes are on the crystal's structure and ground state.", "In our tests on oxides, the gap in r²SCAN with a U missed measured ones by 0.5 eV on average, and was about as often too wide as too narrow.", "r²SCAN+U can choose the wrong magnetic order, or give one to a crystal that really has none."], "caution": "Some of these results are doubtful; see the notes after them.", "values": {"electronic_permittivity": 3.6, "refractive_index": 1.9, "principal_refractive_indices": [1.887, 1.891, 1.915], "birefringence": 0.028, "reflectance_below_the_gap": 0.096, "electronic_polarisability_Å3_per_formula_unit": 12.0, "electronic_permittivity_tensor": [[3.6, 0.02, -0.05], [0.02, 3.58, -0.01], [-0.05, -0.01, 3.62]], "born_charges_e": [{"site": "Mg1", "mean": 2.18, "tensor": [[2.1, -0.2, -0.04], [0.23, 2.12, 0.03], [-0.02, 0, 2.32]]}, {"site": "Mg2", "mean": 2.05, "tensor": [[2.19, 0.07, 0.01], [-0.05, 2.22, -0.02], [0, 0.02, 1.74]]}, {"site": "Fe", "mean": 2.47, "tensor": [[2.58, 0.24, 0.18], [-0.37, 2.27, -0.07], [0.24, -0.03, 2.57]]}, {"site": "Te", "mean": 4.97, "tensor": [[4.98, -0.48, 0.12], [0.35, 4.98, -0.04], [0.05, -0.1, 4.95]]}, {"site": "O1", "mean": -1.92, "tensor": [[-2.18, -0.06, 0.46], [-0.16, -1.7, -0.01], [0.62, 0.03, -1.88]]}, {"site": "O2", "mean": -1.94, "tensor": [[-1.78, -0.15, -0.08], [-0.25, -2.15, -0.55], [0.05, -0.42, -1.9]]}, {"site": "O3", "mean": -1.9, "tensor": [[-1.76, -0.03, -0.22], [-0.17, -2.06, -0.37], [-0.34, -0.58, -1.89]]}, {"site": "O4", "mean": -1.89, "tensor": [[-2.1, 0.01, 0.35], [-0.09, -1.65, 0.22], [0.31, 0.29, -1.94]]}, {"site": "O5", "mean": -2.01, "tensor": [[-1.99, 0.28, -0.28], [0.29, -2.03, 0.5], [-0.41, 0.56, -2.01]]}, {"site": "O6", "mean": -2.0, "tensor": [[-2.04, 0.32, -0.52], [0.22, -2.0, 0.29], [-0.49, 0.23, -1.97]]}]}, "structure": {"cell": {"a": 5.156, "b": 5.18, "c": 5.507, "alpha": 117.1, "beta": 91.07, "gamma": 119.43}, "sites": [["Mg", "1a", 0, 0, 0], ["Mg", "1a", 0.4911, 0.9807, 0.4755], ["Fe", "1a", 0.2818, 0.5599, 0.8455], ["Te", "1a", 0.7951, 0.5859, 0.3857], ["O", "1a", 0.0569, 0.4746, 0.1795], ["O", "1a", 0.1736, 0.0466, 0.6515], ["O", "1a", 0.4223, 0.1193, 0.1815], ["O", "1a", 0.5995, 0.7678, 0.6544], ["O", "1a", 0.6901, 0.7505, 0.1725], ["O", "1a", 0.8855, 0.472, 0.6578]], "relaxed_in": "r²SCAN+U (U = 2.5 eV on Fe)", "starting_structure": "a calculated one from the Alexandria database"}, "ground_state": {"method": "r²SCAN+U", "program": "dft", "energy_above_hull_meV_per_atom": 61, "magnetic_order": "antiferromagnetic"}, "notes_on_the_results": {"notes": ["The field's k-mesh was a little too coarse. So HSE06's response is corrected by half of the change that PBEsol+U shows from that mesh to a converged one, since HSE06's electronic permittivity changed by about that share in our tests. Uncorrected, the mean electronic permittivity is 3.59."]}, "run_times": {"this_property": ["HSE06 single point (20 atoms, 24 k-points, spin-polarised): 6.6 min on 16 vCPUs (AMD EPYC).", "HSE06 DFPT permittivity and Born charges with their ground state (20 atoms, 24 k-points, spin-polarised): 36 min on 32 vCPUs (Intel Xeon).", "PBEsol+U single point, 4 runs (20 atoms, spin-polarised): from 9 s (24 k-points, light settings) to 32 s (48 k-points) on 4 vCPUs, summing to 85 s.", "PBEsol+U single point (20 atoms, 192 k-points, spin-polarised): 30 s on 16 vCPUs (Intel Xeon).", "PBEsol+U search for the lowest filling of the orbitals, 2 runs (20 atoms, 12 k-points, spin-polarised, light settings): 8 to 9 s each on 4 vCPUs (AMD EPYC).", "PBEsol+U single point with band energies, 2 runs (20 atoms, 192 k-points, spin-polarised): 19 s (bands at 22 k-points) and 36 s (bands at 132 k-points) on 16 vCPUs (AMD EPYC).", "PBEsol+U DFPT permittivity and Born charges with their ground state, 2 runs (20 atoms, spin-polarised): 3.5 min (24 k-points) and 4.2 min (108 k-points, 144-point k-mesh for the field's response in a reduced basis) on 16 vCPUs.", "Together these used 24 vCPU-hours."]}}